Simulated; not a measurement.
{"formula": "Sc3Au4Ga4", "space_group": "Immm", "property": "Mössbauer parameters", "of": {"nucleus": "197Au"}, "method": {"name": "r²SCAN", "program": "dft", "known_error": "Those of linear gold(I) were 11 to 38% too small, and those of square-planar gold(III) up to 1.9 mm/s off, most of all where the measured one is near zero."}, "notes": ["Spin–orbit coupling is left out, which can move the gradients at and beside Au. In our tests it moved some heavy elements' by next to nothing, and Bi's in Bi₂Se₃ by over half.", "The line was fitted to shifts from −1.47 to +2.45 mm/s, so one outside that range may be further off."], "values": {"sites": {"Au1": {"isomer_shift_mm_per_s": null, "quadrupole_splitting_mm_per_s": 1.48, "Vzz_1e21_V_per_m2": 13.9, "asymmetry": 0.09, "Vzz_axis": "along a"}, "Au2": {"isomer_shift_mm_per_s": null, "quadrupole_splitting_mm_per_s": 3.33, "Vzz_1e21_V_per_m2": 31.4, "asymmetry": 0.08, "Vzz_axis": "along a"}}}, "structure": {"cell": {"a": 3.306, "b": 4.475, "c": 26.964}, "sites": [["Sc", "2a", 0, 0, 0], ["Sc", "4j", 0.5, 0, 0.3609], ["Au", "4i", 0, 0, 0.2709], ["Au", "4j", 0.5, 0, 0.0913], ["Ga", "4i", 0, 0, 0.454], ["Ga", "4j", 0.5, 0, 0.1851]], "relaxed_in": "r²SCAN", "starting_structure": "a calculated one from the Alexandria database"}, "ground_state": {"method": "r²SCAN", "program": "dft", "energy_above_hull_meV_per_atom": 46, "magnetic_order": "none"}, "notes_on_the_results": {"notes": ["The parameters are for atoms at rest. Velocities are for the γ ray of 77.3 keV. The splitting has the sign of eQVzz, for the ground level's tabulated quadrupole moment Q of +547 mb (Stone, IAEA, INDC(NDS)-0833, 2021). A site's number counts its element's sites in the structure's order.", "At Au1 the isomer shift comes out as +2.80 mm/s.", "At Au2 the isomer shift comes out as +4.06 mm/s.", "By Löwdin's projections in the DFT code, Au1's d orbitals hold 9.62 electrons, and dxy + dx²−y² − (dxz + dyz)/2 − dz² is −0.08, with z along the axis of Vzz; Au2's d orbitals hold 9.56 electrons, and dxy + dx²−y² − (dxz + dyz)/2 − dz² is −0.09, with z along the axis of Vzz. These counts move charge from anions to cations, so they compare only between sites with like neighbours, and to about 0.03 electron. A positive imbalance makes Vzz more positive, but uneven p orbitals, which aren't counted, often outweigh it.", "The isomer shift is against a source in Pt, from the density at the nucleus by a straight line that is fitted to the measured shifts of 12 sites. It misses those by nearly a fifth of their range, so the shift isn't given as a value."]}, "run_times": {"this_property": ["r²SCAN single point with electric field gradients (11 atoms, 960 k-points): 2.4 min on 4 vCPUs (Intel Xeon).", "r²SCAN single point with electric field gradients on a coarser k-mesh as a check (11 atoms, 480 k-points): 60 s on 4 vCPUs (Intel Xeon).", "r²SCAN single point (11 atoms, 480 k-points): 57 s on 4 vCPUs (AMD EPYC).", "Together these used 17 vCPU-minutes."]}}